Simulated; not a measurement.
{"material": "amorphous Al₅₅Hf₄₅ oxide", "family": "amorphous high-κ oxides", "design": {"base": "Al", "second": "Hf", "second_percent": 45, "third": null, "third_percent": 0, "fourth": null, "fourth_percent": 0, "nitrogen": 0}, "nominal_atomic_percent": {"Al": 20.18, "Hf": 16.51, "O": 63.3}, "method": "One cell of this glass, which learned potentials quenched from the melt and DFT then relaxed. One cell's values scatter about the glass's. Springs kept the hot anions from pairing. So fast a quench leaves more disorder than a real glass has, and the composition may really crystallise or unmix. VASP then calculated the cells in r²SCAN+rVV10 at one k-point, without spin. A cell counts as relaxed if no force is over 0.15 eV/Å. A learned potential proposes how the ions follow a strain or a field, and directions in which it slides are pinned. That can leave one cell's modulus a fifth too high. The moduli are Voigt's averages, an upper bound. Neighbours are counted within 1.32 times the cation's usual distance to its three nearest anions, and their means are over the cations. The mean bond length averages each kind of bond's median. The formation energy is from the elements' crystals and molecules, whose runs had their own cutoff and k-meshes, with no correction. The electrons' responses are plain r²SCAN's. The spectrum is of independent electrons on a finer mesh, with the empty bands raised by HSE06's shift. Tauc's line is fitted where α is 30,000 to 200,000 per cm, and no gap is given where it ends well below the cells' lowest transitions. The index is at 633 nm, from ε∞ in a finite field, with that spectrum's dispersion.", "check_against_measurements": {"summary": "Against measurements on dense films and bulk glasses of oxides and oxynitrides, this method's mean error, and its root-mean-square error in a change, were: density 1% low and 5% (45 cases); Young's modulus 18% low and 21% (29 cases); index 1% high and 3% (34 cases); dielectric constant κ 3% low and 37% (76 cases); Tauc gap 13% low and 23% (31 cases, and 1 with no value). Over amorphous materials of all sorts, they were 1% high and 2% for 50 bond lengths, and 1% high and 13% for 53 coordination numbers. No formation energy or thermal conductivity was compared.", "properties": {"density": {"bar": "met", "least_change_taken_as_resolved": "12%"}, "Young's modulus": {"bar": "missed, with an error in a change of 21% (23% among films), against a bar of 11% and 64% for predicting no change", "least_change_taken_as_resolved": "26%"}, "refractive index": {"bar": "missed, with an error in a change of 4.1% among films, against a bar of 3.5% and 19% for predicting no change", "least_change_taken_as_resolved": "7%"}, "dielectric constant κ": {"bar": "missed, with an error in a change of 37% (45% among films), against a bar of 15% and 90% for predicting no change", "least_change_taken_as_resolved": "57%"}, "Tauc gap": {"bar": "missed, with an error in a change of 23%, against a bar of 9% and 39% for predicting no change", "least_change_taken_as_resolved": "26%"}, "mean bond length": {"bar": "missed, with an error in a change of 2.7% among films, against a bar of 2% and 22% for predicting no change", "least_change_taken_as_resolved": "4%"}, "mean coordination number": {"bar": "missed, with an error in a change of 13% (15% among films), against a bar of 10% and 69% for predicting no change", "least_change_taken_as_resolved": "17%"}}}, "atoms_in_the_cell": {"Al": 20, "Hf": 16, "O": 62}, "density_g_per_cm3": 6.423, "youngs_modulus_gpa": 140.903, "mean_coordination": 5.333, "mean_bond_length_angstrom": 1.956, "formation_energy_ev_per_atom": -3.462, "static_dielectric_constant": 14.444, "refractive_index": 1.881, "tauc_gap_ev": 5.886, "bulk_modulus_gpa": 116.834, "shear_modulus_gpa": 54.235, "electronic_dielectric_constant": 3.461, "hse06_gap_between_levels_at_gamma_ev": 5.616, "failures": [], "structure_from_the_learned_potential": {"cubic_cell_side_angstrom": 10.438, "positions_angstrom": {"Al": [[4.594, 5.354, 3.417], [8.856, 5.422, 1.933], [9.165, 4.833, 5.219], [9.713, 2.961, 7.474], [8.422, 9.309, 9.33], [2.862, 9.112, 9.984], [4.27, 7.419, 6.118], [7.209, 3.306, 3.925], [3.298, 8.857, 2.691], [0.819, 6.865, 0.765], [3.18, 0.873, 1.499], [9.962, 2.873, 2.299], [3.874, 6.46, 0.653], [0.051, 3.222, 10.131], [5.592, 9.596, 0.342], [8.17, 0.975, 6.132], [2.453, 4.113, 1.451], [6.9, 5.838, 6.467], [6.542, 6.798, 1.062], [4.858, 5.761, 8.707]], "Hf": [[6.159, 0.547, 3.4], [8.749, 8.305, 6.304], [5.607, 10.043, 7.744], [6.301, 3.005, 8.228], [1.598, 6.779, 8.103], [6.173, 7.78, 3.704], [0.289, 10.269, 0.458], [3.287, 1.181, 5.654], [1.607, 3.845, 4.635], [0.481, 0.284, 4.13], [8.695, 5.887, 8.948], [1.036, 10.353, 7.499], [5.35, 2.978, 1.381], [2.491, 3.215, 8.17], [8.859, 8.486, 2.428], [1.12, 7.399, 4.944]], "O": [[2.054, 8.88, 8.415], [5.322, 6.517, 7.195], [7.279, 1.682, 4.819], [0.572, 2.093, 8.265], [8.808, 6.024, 6.668], [9.807, 8.379, 4.449], [4.689, 1.385, 4.307], [10.018, 6.794, 1.998], [7.922, 5.911, 0.378], [1.86, 9.969, 5.623], [1.737, 1.807, 4.519], [9.036, 8.991, 0.494], [10.247, 1.778, 0.76], [2.606, 6.966, 6.291], [7.303, 4.455, 5.392], [2.298, 0.346, 0.062], [6.639, 8.562, 1.389], [1.354, 8.479, 0.42], [5.804, 4.126, 3.128], [2.206, 5.938, 1.216], [4.241, 4.64, 0.922], [8.763, 4.214, 3.37], [8.112, 2.178, 7.435], [10.076, 3.456, 5.854], [4.849, 9.233, 3.477], [6.926, 4.971, 8.147], [0.131, 6.47, 9.569], [6.857, 10.043, 9.505], [3.252, 6.526, 9.244], [0.257, 7.988, 6.867], [5.099, 6.599, 2.218], [9.65, 4.129, 1.019], [9.808, 0.232, 6.017], [3.814, 8.421, 0.994], [5.344, 1.481, 7.282], [7.635, 6.677, 2.709], [4.61, 9.125, 6.33], [6.936, 2.127, 2.411], [2.715, 1.079, 7.633], [3.398, 2.539, 1.724], [9.455, 4.012, 8.858], [1.797, 3.577, 10.186], [5.493, 6.603, 10.123], [4.49, 9.552, 9.358], [4.865, 6.556, 4.691], [10.335, 9.83, 2.397], [2.318, 7.727, 3.503], [9.718, 1.669, 3.527], [1.524, 4.835, 7.633], [2.421, 10.38, 2.747], [0.341, 5.589, 4.716], [7.145, 7.379, 5.48], [1.109, 3.586, 2.639], [3.051, 4.696, 3.619], [9.939, 10.153, 8.929], [4.439, 4.018, 8.422], [6.291, 2.715, 10.099], [7.501, 9.425, 3.722], [7.465, 9.897, 6.78], [8.259, 7.849, 8.355], [2.96, 3.17, 6.118], [5.014, 0.566, 1.384]]}}, "structure_relaxed_by_dft": {"cubic_cell_side_angstrom": 10.429, "positions_angstrom": {"Al": [[4.589, 5.346, 3.415], [8.85, 5.421, 1.938], [9.161, 4.835, 5.22], [9.71, 2.962, 7.47], [8.412, 9.305, 9.316], [2.853, 9.102, 9.98], [4.266, 7.413, 6.114], [7.204, 3.299, 3.919], [3.3, 8.848, 2.686], [0.824, 6.86, 0.769], [3.179, 0.877, 1.502], [9.943, 2.873, 2.296], [3.875, 6.454, 0.655], [0.053, 3.222, 10.121], [5.575, 9.569, 0.346], [8.154, 0.98, 6.132], [2.455, 4.106, 1.452], [6.895, 5.838, 6.463], [6.539, 6.784, 1.066], [4.867, 5.75, 8.705]], "Hf": [[6.162, 0.544, 3.391], [8.742, 8.321, 6.289], [5.592, 10.043, 7.749], [6.291, 3.011, 8.215], [1.597, 6.771, 8.095], [6.172, 7.773, 3.702], [0.287, 10.268, 0.45], [3.284, 1.162, 5.64], [1.596, 3.825, 4.63], [0.47, 0.273, 4.121], [8.692, 5.89, 8.935], [1.032, 10.329, 7.488], [5.348, 2.976, 1.38], [2.489, 3.201, 8.157], [8.852, 8.477, 2.418], [1.127, 7.405, 4.941]], "O": [[2.041, 8.866, 8.418], [5.317, 6.514, 7.189], [7.263, 1.681, 4.819], [0.575, 2.084, 8.254], [8.806, 6.017, 6.671], [9.811, 8.387, 4.435], [4.683, 1.387, 4.287], [10.013, 6.792, 1.999], [7.916, 5.901, 0.377], [1.848, 9.928, 5.604], [1.735, 1.789, 4.518], [9.029, 8.983, 0.486], [10.232, 1.78, 0.757], [2.604, 6.959, 6.291], [7.302, 4.453, 5.388], [2.295, 0.351, 0.064], [6.634, 8.55, 1.402], [1.358, 8.477, 0.439], [5.81, 4.13, 3.113], [2.21, 5.93, 1.22], [4.249, 4.637, 0.91], [8.762, 4.212, 3.368], [8.106, 2.187, 7.43], [10.074, 3.448, 5.846], [4.846, 9.229, 3.471], [6.91, 4.979, 8.151], [0.134, 6.47, 9.565], [6.84, 10.023, 9.5], [3.25, 6.522, 9.237], [0.254, 7.98, 6.864], [5.089, 6.592, 2.217], [9.648, 4.135, 1.019], [9.781, 0.214, 6.009], [3.826, 8.425, 0.993], [5.329, 1.489, 7.273], [7.629, 6.662, 2.711], [4.603, 9.124, 6.322], [6.946, 2.127, 2.403], [2.717, 1.062, 7.618], [3.394, 2.54, 1.724], [9.454, 4.015, 8.85], [1.8, 3.572, 10.175], [5.493, 6.611, 10.113], [4.472, 9.546, 9.348], [4.857, 6.553, 4.687], [10.306, 9.842, 2.38], [2.331, 7.71, 3.496], [9.711, 1.674, 3.529], [1.51, 4.824, 7.627], [2.413, 10.367, 2.744], [0.344, 5.591, 4.721], [7.139, 7.38, 5.483], [1.108, 3.574, 2.636], [3.053, 4.68, 3.627], [9.926, 10.146, 8.913], [4.43, 4.014, 8.407], [6.295, 2.714, 10.084], [7.498, 9.413, 3.728], [7.451, 9.899, 6.792], [8.251, 7.849, 8.34], [2.949, 3.157, 6.112], [5.012, 0.568, 1.381]]}}, "run_times": ["melt and quench on the learned potential PET-MAD-S 1.6 (with VASP's single points, to correct its pressure), 6 runs (98 to 101 atoms): 3,784 to 8,067 s each on 4 vCPUs (AMD EPYC, Intel Xeon).", "r²SCAN+rVV10 relaxation in VASP, 6 runs (98 to 101 atoms): 325 to 1,130 s each on 16 vCPUs (AMD EPYC, Intel Xeon).", "r²SCAN response to a field in VASP, 4 runs (98 to 101 atoms): 1,014 to 2,770 s each on 16 vCPUs (AMD EPYC, Intel Xeon).", "r²SCAN+rVV10 force constants in VASP, 4 runs (98 to 101 atoms): 543 to 718 s each on 16 vCPUs (AMD EPYC, Intel Xeon).", "r²SCAN+rVV10 elastic constants in VASP, 6 runs (98 to 101 atoms): 712 to 1,815 s each on 16 vCPUs (AMD EPYC, Intel Xeon).", "HSE06 levels in VASP, 4 runs (98 to 101 atoms): 159 to 242 s each on 16 vCPUs (AMD EPYC).", "r²SCAN optical spectrum in VASP, 4 runs (98 to 101 atoms): 564 to 756 s each on 16 vCPUs (AMD EPYC)."]}